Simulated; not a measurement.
{"material": "amorphous Sc₀.₇Ca₀.₃O₁.₃₅ on Si", "family": "amorphous insulators on silicon, germanium and other cubic channels", "design": {"channel": "Si", "host": "Sc", "guest": "Ca", "share": 0.3, "nitrogen": 0}, "what": "one periodic stack of amorphous Sc₀.₇Ca₀.₃O₁.₃₅ and Si(001), with two interfaces", "formula": "Ca15Sc36O85Si88", "method": "A stack is periodic, with two abrupt interfaces on Si(001), and has no native oxide, interlayer, hydrogen or fixed charge. The insulator has just enough extra anions to take the electrons of the faces' cut bonds. The insulator was melted and quenched between the faces by the learned potential PET-MAD, with every mass set to 25 u, under restraints that keep the channel whole, its back bonds free of anions, the anions apart and the film unpolarised. Then r²SCAN relaxed it for up to about eight steps at one k-point, with the channel's inner planes held, and lined up the two sides by the potentials at their atoms. The insulator's edges are medians over 6 cells of the glass alone, which PET-MAD quenched and r²SCAN relaxed. They are from PBE0 with 1/ε∞ of exact exchange, in one snapshot of PET-MAD's zero-point and 300 K vibrations. The channel's edges are HSE06's at r²SCAN's lattice, with the valence edge raised as spin–orbit coupling raises r²SCAN's. The code is our DFT code, but for the channel's lattice and spin–orbit shift and the glass's ε∞, which are VASP's.", "check_against_measurements": {"summary": "This method failed its check, against internal photoemission from one group on 12 channels and photoemission from seven groups on silicon. Between channels, a change in the insulator's conduction edge over the channel's valence edge was 0.68 eV off (root mean square), where 0.5 was allowed and predicting no change gives 0.70. A change of insulator was 0.69 eV off for electrons, against 0.64, and 0.87 for holes, against 0.92. Without silica, both were about twice as far off as predicting no change. Against internal photoemission, the conduction edges of insulators other than silica lay 0.5 eV too low on silicon, on average, and 0.5 eV too high on germanium. Barriers for holes were 0.7 eV too high on average, and Al₂O₃'s and HfO₂'s on silicon 0.9 to 2.3 eV too high. Nine of the alloy channels weren't compared, SiGe among them. The channel's gap, which the barrier for electrons subtracts, is unchecked, as are the density, the permittivity and the bonds.", "properties": {}}, "caveats": ["The potential feels no long-range field, and it sets where the ions near the interface end up, and so the interface's dipole. Melting eight pairs again in r²SCAN moved their mean barriers by up to 0.7 eV, and the standard errors leave that out.", "A stack has a gap if r²SCAN gives it over 0.3 eV at its one k-point. The others are averaged in, and the mean is unsound if they are the majority.", "By our own rule, a cell is partly crystallised if its cations' strongest Bragg peak is over half a perfect crystal's. Glassy ones have 0.15 to 0.4 of it, and some lie between.", "The hybrid's gaps of these glasses can miss those of real films by about 2 eV either way. Silica's is 9.9 eV against a measured 8.9 (Afanas'ev and Stesmans, 2000)."], "against_photoemission": "This very pair wasn't compared. In the check's Sc₂O₃ on Si, the insulator's conduction edge over the channel's valence edge is 0.33 eV below one group's measured value, and the barrier for holes is 0.51 eV above what follows from that group's gap of the insulator. This design may miss by another amount.", "this_stack": {"electron_barrier_ev": 2.109, "hole_barrier_ev": 2.532, "r2scan_gap_at_one_k_point_ev": 1.263}, "mean_of_all_stacks": {"electron_barrier_ev": 1.693, "hole_barrier_ev": 2.948, "percent_with_a_gap": 100.0}, "partly_crystallised": false, "strongest_bragg_peak_of_the_cations": 0.395, "mean_atom_of_the_channel_faces": {"bonds_to_insulator_anions": 2.0, "bonds_to_insulator_cations": 0.0, "bonds_along_the_face": 0.0, "share_with_under_four_bonds": 0.0}, "largest_force_left_ev_angstrom": 0.088, "quench_ps": 14.1, "structure_from_learned_potential": {"lattice_angstrom": [[10.88, 0.0, 0.0], [0.0, 10.88, 0.0], [0.0, 0.0, 32.153]], "sites_fractional": [["Si", 0.9906, 0.9826, 0.4207], ["Si", 0.2819, 0.2689, 0.4276], ["Si", 0.0233, 0.5294, 0.4255], ["Si", 0.2269, 0.7421, 0.426], ["Si", 0.5137, 0.0275, 0.4206], ["Si", 0.7326, 0.2301, 0.4265], ["Si", 0.4975, 0.474, 0.4256], ["Si", 0.7846, 0.7653, 0.4188], ["Si", 0.13, 0.3762, 0.387], ["Si", 0.3757, 0.1329, 0.3783], ["Si", 0.1264, 0.873, 0.3784], ["Si", 0.38, 0.6267, 0.3877], ["Si", 0.6318, 0.3722, 0.3803], ["Si", 0.8739, 0.1245, 0.3829], ["Si", 0.628, 0.8765, 0.3834], ["Si", 0.887, 0.6244, 0.3774], ["Si", 0.0027, 0.2529, 0.3418], ["Si", 0.2513, 0.0021, 0.3381], ["Si", 0.004, 0.7521, 0.3357], ["Si", 0.2531, 0.5022, 0.3418], ["Si", 0.5038, 0.2534, 0.3369], ["Si", 0.7501, 0.0011, 0.3391], ["Si", 0.5002, 0.7495, 0.3414], ["Si", 0.7526, 0.5008, 0.3383], ["Si", 0.125, 0.125, 0.2961], ["Si", 0.375, 0.375, 0.2961], ["Si", 0.125, 0.625, 0.2961], ["Si", 0.375, 0.875, 0.2961], ["Si", 0.625, 0.125, 0.2961], ["Si", 0.875, 0.375, 0.2961], ["Si", 0.625, 0.625, 0.2961], ["Si", 0.875, 0.875, 0.2961], ["Si", 0.0, 0.0, 0.2538], ["Si", 0.25, 0.25, 0.2538], ["Si", 0.0, 0.5, 0.2538], ["Si", 0.25, 0.75, 0.2538], ["Si", 0.5, 0.0, 0.2538], ["Si", 0.75, 0.25, 0.2538], ["Si", 0.5, 0.5, 0.2538], ["Si", 0.75, 0.75, 0.2538], ["Si", 0.125, 0.375, 0.2115], ["Si", 0.375, 0.125, 0.2115], ["Si", 0.125, 0.875, 0.2115], ["Si", 0.375, 0.625, 0.2115], ["Si", 0.625, 0.375, 0.2115], ["Si", 0.875, 0.125, 0.2115], ["Si", 0.625, 0.875, 0.2115], ["Si", 0.875, 0.625, 0.2115], ["Si", 0.0, 0.25, 0.1692], ["Si", 0.25, 0.0, 0.1692], ["Si", 0.0, 0.75, 0.1692], ["Si", 0.25, 0.5, 0.1692], ["Si", 0.5, 0.25, 0.1692], ["Si", 0.75, 0.0, 0.1692], ["Si", 0.5, 0.75, 0.1692], ["Si", 0.75, 0.5, 0.1692], ["Si", 0.125, 0.125, 0.1269], ["Si", 0.375, 0.375, 0.1269], ["Si", 0.125, 0.625, 0.1269], ["Si", 0.375, 0.875, 0.1269], ["Si", 0.625, 0.125, 0.1269], ["Si", 0.875, 0.375, 0.1269], ["Si", 0.625, 0.625, 0.1269], ["Si", 0.875, 0.875, 0.1269], ["Si", 0.9977, 0.9972, 0.0818], ["Si", 0.2525, 0.2507, 0.0843], ["Si", 0.0005, 0.4995, 0.0838], ["Si", 0.2506, 0.7519, 0.0832], ["Si", 0.4957, 0.0009, 0.084], ["Si", 0.7552, 0.2439, 0.0838], ["Si", 0.499, 0.4967, 0.0847], ["Si", 0.7532, 0.7509, 0.0841], ["Si", 0.1269, 0.3727, 0.0417], ["Si", 0.3756, 0.1302, 0.04], ["Si", 0.1271, 0.8752, 0.0384], ["Si", 0.3759, 0.6224, 0.0417], ["Si", 0.6275, 0.3699, 0.0441], ["Si", 0.8676, 0.115, 0.0367], ["Si", 0.6223, 0.8737, 0.0432], ["Si", 0.8821, 0.6297, 0.0407], ["Si", 0.0207, 0.2269, 0.0007], ["Si", 0.2357, 0.0208, 0.9971], ["Si", 0.0215, 0.7328, 0.9941], ["Si", 0.2325, 0.5181, 0.9994], ["Si", 0.5214, 0.2385, 0.9974], ["Si", 0.7104, 0.0078, 0.9937], ["Si", 0.529, 0.7206, 0.002], ["Si", 0.7399, 0.5098, 0.0047], ["O", 0.7279, 0.4126, 0.8745], ["O", 0.8767, 0.0035, 0.5282], ["O", 0.97, 0.2494, 0.8712], ["O", 0.6311, 0.6105, 0.9896], ["Sc", 0.8382, 0.3797, 0.5928], ["Ca", 0.3455, 0.8189, 0.9142], ["Ca", 0.859, 0.8505, 0.6725], ["Sc", 0.8381, 0.8323, 0.5032], ["O", 0.5938, 0.5012, 0.705], ["O", 0.5926, 0.08, 0.5383], ["O", 0.1311, 0.3182, 0.681], ["Sc", 0.1615, 0.0171, 0.6676], ["Sc", 0.4686, 0.1347, 0.5869], ["O", 0.1406, 0.948, 0.5341], ["O", 0.8888, 0.334, 0.6512], ["Sc", 0.3079, 0.2719, 0.6636], ["Sc", 0.7215, 0.9999, 0.5732], ["Sc", 0.1168, 0.2222, 0.7366], ["O", 0.4347, 0.996, 0.4619], ["O", 0.7729, 0.4431, 0.9612], ["O", 0.7668, 0.0643, 0.8171], ["O", 0.8144, 0.1914, 0.5805], ["O", 0.1144, 0.6664, 0.7543], ["O", 0.2458, 0.8863, 0.7526], ["O", 0.9559, 0.5272, 0.8942], ["Sc", 0.1757, 0.7517, 0.5288], ["O", 0.1682, 0.7393, 0.884], ["O", 0.6385, 0.6529, 0.8017], ["O", 0.3371, 0.5958, 0.7959], ["O", 0.1307, 0.3807, 0.7693], ["Ca", 0.5852, 0.4867, 0.9271], ["O", 0.2639, 0.2052, 0.473], ["O", 0.0491, 0.044, 0.6169], ["O", 0.4747, 0.2976, 0.9536], ["O", 0.005, 0.0133, 0.8957], ["O", 0.0704, 0.8629, 0.6884], ["Sc", 0.222, 0.7662, 0.7017], ["O", 0.0676, 0.0429, 0.4577], ["O", 0.7818, 0.0613, 0.6735], ["Sc", 0.8903, 0.1906, 0.523], ["O", 0.9662, 0.7338, 0.5297], ["O", 0.8062, 0.7791, 0.876], ["Ca", 0.4859, 0.2061, 0.4963], ["O", 0.8427, 0.811, 0.7424], ["O", 0.0068, 0.32, 0.542], ["O", 0.6876, 0.4667, 0.6135], ["O", 0.5048, 0.2523, 0.6426], ["Sc", 0.4966, 0.412, 0.6058], ["O", 0.6877, 0.8291, 0.5386], ["O", 0.292, 0.885, 0.6514], ["O", 0.5543, 0.4034, 0.7952], ["O", 0.7312, 0.9277, 0.9528], ["O", 0.6157, 0.1346, 0.4375], ["Sc", 0.5387, 0.3567, 0.7371], ["O", 0.2899, 0.1279, 0.6203], ["O", 0.5311, 0.9586, 0.701], ["O", 0.9064, 0.5538, 0.6986], ["Ca", 0.6128, 0.781, 0.7479], ["O", 0.3477, 0.8002, 0.5574], ["O", 0.7055, 0.7089, 0.6559], ["O", 0.9796, 0.5122, 0.6027], ["O", 0.5309, 0.1532, 0.8568], ["O", 0.1244, 0.1219, 0.9831], ["Sc", 0.7357, 0.5387, 0.6704], ["O", 0.7575, 0.6947, 0.4627], ["Sc", 0.1191, 0.5829, 0.9131], ["O", 0.6243, 0.2017, 0.7275], ["Sc", 0.9871, 0.8351, 0.8854], ["Ca", 0.2315, 0.2812, 0.5629], ["Ca", 0.4455, 0.1013, 0.9182], ["O", 0.9517, 0.4963, 0.4684], ["Ca", 0.4966, 0.8914, 0.5199], ["O", 0.5738, 0.0043, 0.6162], ["O", 0.4557, 0.5932, 0.625], ["O", 0.2171, 0.5846, 0.6809], ["Sc", 0.2626, 0.9372, 0.5871], ["Sc", 0.7658, 0.6173, 0.8468], ["O", 0.2578, 0.1996, 0.9022], ["Sc", 0.4194, 0.5619, 0.6842], ["Sc", 0.5976, 0.001, 0.8341], ["O", 0.0017, 0.1348, 0.781], ["O", 0.1242, 0.6191, 0.9847], ["O", 0.4206, 0.7244, 0.7086], ["Sc", 0.4947, 0.5646, 0.8253], ["O", 0.8046, 0.5028, 0.5383], ["O", 0.8828, 0.8768, 0.4379], ["O", 0.5238, 0.9137, 0.8856], ["Sc", 0.874, 0.3789, 0.9116], ["Ca", 0.5005, 0.8192, 0.6482], ["O", 0.2489, 0.8166, 0.4695], ["O", 0.2753, 0.4865, 0.952], ["Sc", 0.0294, 0.4615, 0.6628], ["Ca", 0.0327, 0.9301, 0.7551], ["Sc", 0.9417, 0.075, 0.8364], ["O", 0.5933, 0.6435, 0.8829], ["O", 0.0209, 0.8931, 0.8249], ["Ca", 0.2508, 0.6129, 0.6056], ["O", 0.4947, 0.7647, 0.9558], ["Ca", 0.8039, 0.1129, 0.7469], ["Ca", 0.032, 0.4174, 0.8302], ["O", 0.61, 0.1203, 0.9815], ["O", 0.9891, 0.7673, 0.9473], ["Sc", 0.0831, 0.1646, 0.9141], ["O", 0.1777, 0.5693, 0.5391], ["O", 0.4549, 0.3047, 0.5573], ["O", 0.78, 0.2836, 0.4719], ["O", 0.3003, 0.9751, 0.9548], ["Sc", 0.5971, 0.3148, 0.8459], ["O", 0.1311, 0.7906, 0.5915], ["O", 0.1903, 0.463, 0.8743], ["O", 0.4672, 0.4206, 0.8724], ["Sc", 0.9289, 0.6495, 0.7531], ["Sc", 0.9203, 0.1512, 0.6474], ["Sc", 0.2367, 0.0171, 0.4875], ["O", 0.2731, 0.127, 0.7138], ["Ca", 0.2026, 0.7591, 0.8105], ["Sc", 0.3926, 0.9866, 0.7407], ["O", 0.3677, 0.3996, 0.716], ["Sc", 0.9977, 0.9077, 0.5764], ["O", 0.5807, 0.4982, 0.4663], ["O", 0.3959, 0.3665, 0.4389], ["Sc", 0.7621, 0.5, 0.4806], ["Sc", 0.2335, 0.5137, 0.7504], ["Sc", 0.6034, 0.1029, 0.6727], ["O", 0.3467, 0.0644, 0.5415], ["Sc", 0.3163, 0.3697, 0.9034], ["Ca", 0.7618, 0.6816, 0.5854], ["O", 0.3035, 0.3975, 0.6174], ["O", 0.127, 0.6332, 0.438], ["O", 0.5067, 0.9394, 0.7863], ["O", 0.0122, 0.1045, 0.7004], ["O", 0.8386, 0.8745, 0.6031], ["O", 0.8981, 0.5683, 0.8062], ["Sc", 0.649, 0.8043, 0.9116], ["O", 0.9845, 0.2816, 0.955], ["Sc", 0.0056, 0.5186, 0.5369]]}, "structure_after_r2scan": {"lattice_angstrom": [[10.88, 0.0, 0.0], [0.0, 10.88, 0.0], [0.0, 0.0, 32.153]], "sites_fractional": [["Si", 0.9851, 0.9837, 0.421], ["Si", 0.2754, 0.2695, 0.427], ["Si", 0.0188, 0.5346, 0.4263], ["Si", 0.2261, 0.7419, 0.4264], ["Si", 0.5089, 0.0302, 0.4207], ["Si", 0.7286, 0.2303, 0.4253], ["Si", 0.4917, 0.4731, 0.4243], ["Si", 0.7793, 0.7663, 0.4172], ["Si", 0.1245, 0.3788, 0.3877], ["Si", 0.3719, 0.1337, 0.3782], ["Si", 0.1248, 0.8744, 0.3796], ["Si", 0.3768, 0.6273, 0.3875], ["Si", 0.6288, 0.3733, 0.3799], ["Si", 0.8713, 0.1251, 0.3824], ["Si", 0.6231, 0.8781, 0.3832], ["Si", 0.8853, 0.6264, 0.377], ["Si", 0.0014, 0.2532, 0.3414], ["Si", 0.25, 0.001, 0.3381], ["Si", 0.0048, 0.7532, 0.3357], ["Si", 0.251, 0.5015, 0.3418], ["Si", 0.5023, 0.2523, 0.3367], ["Si", 0.7484, 0.0005, 0.3388], ["Si", 0.4985, 0.7491, 0.3409], ["Si", 0.752, 0.5006, 0.3381], ["Si", 0.125, 0.125, 0.2961], ["Si", 0.375, 0.375, 0.2961], ["Si", 0.125, 0.625, 0.2961], ["Si", 0.375, 0.875, 0.2961], ["Si", 0.625, 0.125, 0.2961], ["Si", 0.875, 0.375, 0.2961], ["Si", 0.625, 0.625, 0.2961], ["Si", 0.875, 0.875, 0.2961], ["Si", 0.0, 0.0, 0.2538], ["Si", 0.25, 0.25, 0.2538], ["Si", 0.0, 0.5, 0.2538], ["Si", 0.25, 0.75, 0.2538], ["Si", 0.5, 0.0, 0.2538], ["Si", 0.75, 0.25, 0.2538], ["Si", 0.5, 0.5, 0.2538], ["Si", 0.75, 0.75, 0.2538], ["Si", 0.125, 0.375, 0.2115], ["Si", 0.375, 0.125, 0.2115], ["Si", 0.125, 0.875, 0.2115], ["Si", 0.375, 0.625, 0.2115], ["Si", 0.625, 0.375, 0.2115], ["Si", 0.875, 0.125, 0.2115], ["Si", 0.625, 0.875, 0.2115], ["Si", 0.875, 0.625, 0.2115], ["Si", 0.0, 0.25, 0.1692], ["Si", 0.25, 0.0, 0.1692], ["Si", 0.0, 0.75, 0.1692], ["Si", 0.25, 0.5, 0.1692], ["Si", 0.5, 0.25, 0.1692], ["Si", 0.75, 0.0, 0.1692], ["Si", 0.5, 0.75, 0.1692], ["Si", 0.75, 0.5, 0.1692], ["Si", 0.125, 0.125, 0.1269], ["Si", 0.375, 0.375, 0.1269], ["Si", 0.125, 0.625, 0.1269], ["Si", 0.375, 0.875, 0.1269], ["Si", 0.625, 0.125, 0.1269], ["Si", 0.875, 0.375, 0.1269], ["Si", 0.625, 0.625, 0.1269], ["Si", 0.875, 0.875, 0.1269], ["Si", 0.9977, 0.9977, 0.0822], ["Si", 0.2522, 0.2503, 0.0843], ["Si", 0.0004, 0.4997, 0.0838], ["Si", 0.2493, 0.752, 0.0834], ["Si", 0.4953, 0.001, 0.0843], ["Si", 0.7541, 0.2447, 0.0842], ["Si", 0.4982, 0.4971, 0.0851], ["Si", 0.7531, 0.7508, 0.0846], ["Si", 0.1262, 0.3722, 0.0415], ["Si", 0.3742, 0.1284, 0.04], ["Si", 0.125, 0.8745, 0.0384], ["Si", 0.3741, 0.6222, 0.0422], ["Si", 0.6249, 0.3695, 0.0447], ["Si", 0.8671, 0.1163, 0.0377], ["Si", 0.622, 0.8736, 0.0443], ["Si", 0.8803, 0.6296, 0.0409], ["Si", 0.0191, 0.2264, 0.0011], ["Si", 0.2327, 0.0201, 0.9971], ["Si", 0.0197, 0.731, 0.9947], ["Si", 0.2319, 0.5174, 0.9997], ["Si", 0.5206, 0.2362, 0.9981], ["Si", 0.7119, 0.0083, 0.9961], ["Si", 0.5267, 0.7224, 0.0032], ["Si", 0.7364, 0.5105, 0.0057], ["O", 0.7199, 0.4014, 0.877], ["O", 0.8662, 0.0032, 0.5253], ["O", 0.9652, 0.2494, 0.8705], ["O", 0.6272, 0.6109, 0.9913], ["Sc", 0.824, 0.3774, 0.5894], ["Ca", 0.3445, 0.8181, 0.9138], ["Ca", 0.8428, 0.8527, 0.6723], ["Sc", 0.8184, 0.8351, 0.5014], ["O", 0.5893, 0.5355, 0.7135], ["O", 0.5759, 0.091, 0.5371], ["O", 0.1319, 0.3544, 0.6918], ["Sc", 0.1568, 0.0219, 0.6679], ["Sc", 0.4462, 0.1424, 0.5859], ["O", 0.1322, 0.9333, 0.5313], ["O", 0.9017, 0.3168, 0.6428], ["Sc", 0.2953, 0.2803, 0.663], ["Sc", 0.708, 0.0096, 0.5702], ["Sc", 0.1091, 0.2152, 0.7378], ["O", 0.4278, 0.0031, 0.4621], ["O", 0.7708, 0.4434, 0.9625], ["O", 0.7544, 0.072, 0.8162], ["O", 0.805, 0.1873, 0.5767], ["O", 0.0899, 0.6516, 0.752], ["O", 0.2241, 0.8764, 0.7553], ["O", 0.9523, 0.5258, 0.8951], ["Sc", 0.1876, 0.7475, 0.5298], ["O", 0.1631, 0.7408, 0.8827], ["O", 0.6117, 0.6494, 0.8077], ["O", 0.3252, 0.5814, 0.7832], ["O", 0.1265, 0.3644, 0.7747], ["Ca", 0.5829, 0.4798, 0.9287], ["O", 0.2557, 0.2101, 0.4733], ["O", 0.0543, 0.0293, 0.6122], ["O", 0.4731, 0.2936, 0.954], ["O", 0.9957, 0.0155, 0.8952], ["O", 0.0517, 0.8696, 0.6894], ["Sc", 0.1993, 0.7705, 0.7029], ["O", 0.0571, 0.0467, 0.459], ["O", 0.7767, 0.06, 0.6734], ["Sc", 0.8869, 0.1909, 0.5198], ["O", 0.9319, 0.7311, 0.5333], ["O", 0.8007, 0.7892, 0.8743], ["Ca", 0.4819, 0.2196, 0.495], ["O", 0.8245, 0.7933, 0.742], ["O", 0.9873, 0.3318, 0.5413], ["O", 0.6724, 0.4553, 0.6158], ["O", 0.4859, 0.2611, 0.6414], ["Sc", 0.4809, 0.4179, 0.6071], ["O", 0.672, 0.8374, 0.5379], ["O", 0.2756, 0.8784, 0.6516], ["O", 0.5441, 0.3904, 0.7938], ["O", 0.7393, 0.9296, 0.9553], ["O", 0.6126, 0.1354, 0.4375], ["Sc", 0.5374, 0.368, 0.7339], ["O", 0.2822, 0.1219, 0.6241], ["O", 0.5264, 0.9787, 0.6989], ["O", 0.8832, 0.5396, 0.6961], ["Ca", 0.6085, 0.7692, 0.7516], ["O", 0.34, 0.7961, 0.5608], ["O", 0.6927, 0.7179, 0.6515], ["O", 0.948, 0.5244, 0.602], ["O", 0.5212, 0.1518, 0.8574], ["O", 0.1218, 0.1213, 0.9835], ["Sc", 0.7127, 0.5501, 0.6686], ["O", 0.7462, 0.6959, 0.4609], ["Sc", 0.113, 0.5885, 0.914], ["O", 0.6376, 0.2289, 0.7198], ["Sc", 0.9819, 0.8376, 0.8852], ["Ca", 0.218, 0.348, 0.5517], ["Ca", 0.4357, 0.1025, 0.9183], ["O", 0.9433, 0.5044, 0.4688], ["Ca", 0.4799, 0.8989, 0.5211], ["O", 0.5633, 0.0173, 0.6142], ["O", 0.4503, 0.5953, 0.632], ["O", 0.2226, 0.5973, 0.682], ["Sc", 0.24, 0.9455, 0.588], ["Sc", 0.7507, 0.6223, 0.8497], ["O", 0.2513, 0.2043, 0.9021], ["Sc", 0.4142, 0.5876, 0.6917], ["Sc", 0.5884, 0.9999, 0.8338], ["O", 0.9866, 0.1223, 0.7777], ["O", 0.1227, 0.6178, 0.986], ["O", 0.4157, 0.7616, 0.7122], ["Sc", 0.4689, 0.5438, 0.8183], ["O", 0.7844, 0.5039, 0.5374], ["O", 0.8773, 0.877, 0.4371], ["O", 0.5215, 0.9139, 0.8861], ["Sc", 0.8687, 0.377, 0.9126], ["Ca", 0.4929, 0.8359, 0.6473], ["O", 0.2562, 0.8144, 0.47], ["O", 0.2736, 0.4873, 0.952], ["Sc", 0.0064, 0.4546, 0.6596], ["Ca", 0.0126, 0.9177, 0.7572], ["Sc", 0.931, 0.075, 0.8358], ["O", 0.6154, 0.6434, 0.8932], ["O", 0.0086, 0.8918, 0.8253], ["Ca", 0.2485, 0.6253, 0.6103], ["O", 0.4914, 0.7722, 0.9578], ["Ca", 0.795, 0.1235, 0.7443], ["Ca", 0.0247, 0.4211, 0.8318], ["O", 0.6114, 0.1194, 0.9832], ["O", 0.9895, 0.7617, 0.9471], ["Sc", 0.0769, 0.1651, 0.9135], ["O", 0.1665, 0.5595, 0.5411], ["O", 0.4373, 0.3153, 0.5562], ["O", 0.7771, 0.2836, 0.4709], ["O", 0.2938, 0.9751, 0.954], ["Sc", 0.5922, 0.3103, 0.846], ["O", 0.118, 0.7815, 0.5894], ["O", 0.189, 0.474, 0.873], ["O", 0.4618, 0.4253, 0.8709], ["Sc", 0.9073, 0.6317, 0.7521], ["Sc", 0.9129, 0.1333, 0.6398], ["Sc", 0.229, 0.0188, 0.4876], ["O", 0.26, 0.1217, 0.7141], ["Ca", 0.1877, 0.7388, 0.8081], ["Sc", 0.3859, 0.9561, 0.738], ["O", 0.3695, 0.4044, 0.7111], ["Sc", 0.9849, 0.8971, 0.5726], ["O", 0.5715, 0.493, 0.4662], ["O", 0.389, 0.3673, 0.4383], ["Sc", 0.7525, 0.5004, 0.4791], ["Sc", 0.2063, 0.4905, 0.7414], ["Sc", 0.5992, 0.1152, 0.6699], ["O", 0.3323, 0.0548, 0.5426], ["Sc", 0.3095, 0.3742, 0.902], ["Ca", 0.755, 0.6894, 0.583], ["O", 0.2817, 0.4044, 0.616], ["O", 0.1237, 0.6365, 0.4403], ["O", 0.5012, 0.9338, 0.7851], ["O", 0.013, 0.1253, 0.6922], ["O", 0.8275, 0.8914, 0.6032], ["O", 0.8776, 0.559, 0.8066], ["Sc", 0.652, 0.8104, 0.9144], ["O", 0.9808, 0.2798, 0.9554], ["Sc", 0.9835, 0.5354, 0.5379]]}, "definitions": "The barrier for holes is the channel's valence edge less the insulator's, and that for electrons is the insulator's conduction edge less the channel's. By our own rule, the glass's valence edge passes over one filled level for every 20 anions, which in oxides usually puts it 0.2 to 0.7 eV under the highest, and with nitrogen can put it further. Its conduction edge passes over up to as many empty levels that are spread over fewer than ten atoms.", "run_times": ["r²SCAN and HSE06 on the channel's crystal in our DFT code (8 atoms): 26 s on 16 vCPUs (Intel Xeon).", "melt, quench and vibrations of the glass with PET-MAD, 6 runs (108 atoms): 1,575 to 2,418 s each on 4 vCPUs (AMD EPYC, Intel Xeon).", "r²SCAN relaxation of the glass in our DFT code, 6 runs (108 atoms): 128 to 762 s each on 16 vCPUs (AMD EPYC, Intel Xeon).", "levels of the glass in our DFT code, once with HSE06 and twice with dielectric-dependent PBE0, 6 runs (108 atoms): 433 to 566 s each on 16 vCPUs (AMD EPYC, Intel Xeon).", "melt and quench of the insulator on the channel with PET-MAD, 10 runs (224 atoms): 465 to 1,278 s each on 16 vCPUs (AMD EPYC, Intel Xeon).", "r²SCAN relaxation of the stack in our DFT code, 10 runs (224 atoms): 118 to 238 s each on 16 vCPUs (AMD EPYC, Intel Xeon)."]}